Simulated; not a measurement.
{"formula": "C10H18Cl3EuN2O5", "space_group": "P-1", "property": "refractive index and optical absorption", "method": {"name": "r²SCAN+rVV10 by independent particles, moved to HSE06's gap, without excitons, local fields, phonons or spin–orbit coupling", "program": "dft", "known_error": "We have no test on magnets, and in our tests on 54 other crystals with direct gaps over 1.2 eV, it missed the refractive index measured below the gap by 3% on average."}, "notes": ["Spin–orbit coupling, which is left out, splits a partly filled f shell, and may change the gap and this spectrum markedly.", "The onsets share the error of HSE06's gap. We have no test on trivalent europium, whose empty 4f level may set the gap, and in our tests on three chalcogenides of divalent europium, whose gaps start from 4f levels, HSE06 was 1 to 1.5 eV narrower than the measured gap.", "Coordinates of k are in the reciprocal axes of the conventional cell.", "The remaining notes are on the crystal's structure and ground state.", "r²SCAN puts Eu's filled 4f levels too high, which narrows the gap of a compound of divalent Eu or closes it, and its volume can be 5% too small. It also binds trivalent Eu too weakly, by about 0.6 eV for each Eu atom beyond its usual error, in our test against measurement.", "Beside the open 4f shell of trivalent Ce, Eu or Yb, the gap in r²SCAN+rVV10 usually opens at the 4f levels, and was 4 to 8 times too narrow in our tests on five oxides.", "r²SCAN+rVV10 can choose the wrong magnetic order, or give one to a crystal that really has none."], "caution": "Some of these results are doubtful; see the notes after them.", "values": {"refractive_index_at_long_wavelengths": 1.71, "electronic_permittivity": 2.92, "refractive_index_at_589_nm": 1.8, "refractive_index_at_589_nm_by_polarisation": {"at 25° from a": 1.69, "nearly perpendicular to the ab plane": 1.82, "at 10° from b": 1.89}, "birefringence_at_long_wavelengths": 0.221, "birefringence_at_589_nm": 0.205, "abbe_number": null, "onset_of_direct_absorption_at_1_per_μm_eV": 2.06, "onset_above_band_gap_eV": 0.0, "onset_of_direct_absorption_at_10_per_μm_eV": 5.08, "direct_absorption_at_589_nm_per_μm": 4.1, "efficiency_of_an_ideal_solar_cell_0.5_μm_thick_by_direct_absorption_percent": 15.4}, "structure": {"cell": {"a": 6.882, "b": 10.983, "c": 11.303, "alpha": 89.01, "beta": 86.8, "gamma": 74.96}, "sites": [["N", "2i", 0.1104, 0.0874, 0.1962], ["N", "2i", 0.159, 0.3199, 0.1518], ["H", "2i", 0.029, 0.4579, 0.6139], ["H", "2i", 0.0272, 0.9589, 0.3104], ["H", "2i", 0.1355, 0.7794, 0.1749], ["H", "2i", 0.1409, 0.4999, 0.2084], ["H", "2i", 0.1969, 0.9214, 0.5205], ["H", "2i", 0.25, 0.455, 0.6378], ["H", "2i", 0.2601, 0.1002, 0.5215], ["H", "2i", 0.267, 0.571, 0.0153], ["H", "2i", 0.3011, 0.9021, 0.6388], ["H", "2i", 0.288, 0.8145, 0.9716], ["H", "2i", 0.3133, 0.2029, 0.8789], ["H", "2i", 0.3221, 0.0264, 0.9201], ["H", "2i", 0.3365, 0.0383, 0.3978], ["H", "2i", 0.3556, 0.3255, 0.4662], ["H", "2i", 0.3504, 0.4199, 0.8473], ["H", "2i", 0.4069, 0.3287, 0.3298], ["H", "2i", 0.4049, 0.6758, 0.3986], ["H", "2i", 0.4444, 0.2449, 0.641], ["Eu", "2i", 0.0047, 0.7338, 0.6538], ["C", "2i", 0.0931, 0.9716, 0.2234], ["C", "2i", 0.1548, 0.8704, 0.1464], ["C", "2i", 0.1814, 0.4362, 0.1337], ["C", "2i", 0.1919, 0.1073, 0.0884], ["C", "2i", 0.2093, 0.236, 0.0623], ["C", "2i", 0.2392, 0.8901, 0.0358], ["C", "2i", 0.2514, 0.4758, 0.0263], ["C", "2i", 0.258, 0.0097, 0.0065], ["C", "2i", 0.277, 0.27, 0.951], ["C", "2i", 0.2983, 0.3912, 0.933], ["O", "2i", 0.113, 0.511, 0.6402], ["O", "2i", 0.2126, 0.0806, 0.4456], ["O", "2i", 0.23, 0.8617, 0.5855], ["O", "2i", 0.2961, 0.3292, 0.3885], ["O", "2i", 0.4517, 0.3264, 0.6069], ["Cl", "2i", 0.0827, 0.6999, 0.4081], ["Cl", "2i", 0.3368, 0.6733, 0.7869], ["Cl", "2i", 0.4118, 0.0621, 0.6922]], "relaxed_in": "r²SCAN+rVV10", "starting_structure": "a measured one from the Crystallography Open Database"}, "ground_state": {"method": "r²SCAN+rVV10", "program": "dft", "energy_above_hull_meV_per_atom": 137, "magnetic_order": "ferromagnetic", "kind_of_order_is_decided_in_this_method": false}, "notes_on_the_results": {"notes": ["Every transition is moved up by 1.81 eV, which makes the least direct gap 2.06 eV, as in HSE06. That is also its band gap, to within 0.02 eV.", "The transition across r²SCAN+rVV10's least direct gap, at a point near k = (0.18, 0.29, −0.35), is forbidden or nearly so: its Kane energy 2|p|²/m is under 0.01 eV. No transition at that point up to 3.0 eV higher has a mean Kane energy of 1 eV.", "Some polarisation reaches 1 per μm at 2.06 eV, and at 2.53 eV all of them do, a spread of 0.48 eV. The first polarisation lies at 32° from a and the last at 49° from b, 66° apart. In between, the strongest absorption falls back to 0.01 per μm, at 2.44 eV.", "Up to 9 eV, the mean ε₂, smoothed by 0.1 eV, has peaks of 0.42 at 2.6 eV, 0.32 at 3.4 eV, 3.4 at 5.2 eV and 1.9 at 7.2 eV.", "Light of 589 nm lies above the direct gap, so the index there is the real part of a complex one, which we haven't tested and which can change fast with the wavelength. The mean index rises by 0.0599 from 656 to 486 nm, for an Abbe number of 13.0, which doesn't count, since the crystal absorbs at or near those wavelengths.", "Sunlight (AM1.5G) offers 13.4 mA/cm² above the band gap of 2.05 eV, of which a film 500 nm thick on a mirror, with no reflection at its front, absorbs 9.6. With only the radiative loss of a perfect absorber with that gap, a film's efficiency would be 15.4%. That is as uncertain as the absorption near the edge.", "The shift exceeds the gap that it corrects, so the strength of the absorption near the edge is uncertain. Where that absorption is strong, the index is uncertain too, even at long wavelengths. In a magnet one shift for all transitions is crude, and those within an ion's own shell, which colour many such crystals, are missing. Local fields, which are strong in a molecule or a molecular ion, would lower the index most along its bonds, and can halve the birefringence, though they hardly changed a carbonate's. r²SCAN+rVV10 misplaces the f levels of Eu, so the transitions from or to them are unreliable.", "The remaining notes are on the crystal's structure and ground state.", "Its Eu has a moment of about 6 μB, which marks it as trivalent, or nearly so. The real trivalent ion has no moment in its ground state, since its orbital moment, which is left out here, cancels its spin. r²SCAN+rVV10 also puts its one empty majority-spin 4f level at or just above the Fermi level, which closes any real gap or makes it far too narrow.", "The magnetic order is undecided, since the lowest states are too close to rank with confidence."]}, "run_times": {"this_property": ["HSE06 single point with band energies (78 atoms, 12 k-points, bands at 8 k-points, spin-polarised): 3.4 min on 32 vCPUs (Intel Xeon).", "r²SCAN+rVV10 single point with independent-particle optics (78 atoms, 60 k-points, 30-point k-mesh for the optics, 361 bands, k·p interpolation between the k-points, spin-polarised): 4.8 min on 16 vCPUs (Intel Xeon).", "r²SCAN+rVV10 single point with independent-particle optics (78 atoms, 60 k-points, 1 k-point for the optics, 110 empty bands, spin-polarised): 13 min on 16 vCPUs (Intel Xeon).", "Together these used 6.6 vCPU-hours."]}}